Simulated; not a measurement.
{"what": "the O 1s, Zn 2p and Al 2p XPS lines at a defect", "defect": "a vacancy of O", "passivant": "2 H", "place": "0.2 Å into the amorphous Al₂O₃ from interface 1, amorphous InGaZn₄O₇ under amorphous Al₂O₃", "stack": "amorphous Al₂O₃ on amorphous InGaZn₄O₇", "series": ["XPS lines: the passivants of one O vacancy (at O215, a vacancy of O) in a stack of amorphous Al₂O₃ on amorphous InGaZn₄O₇, by the passivant"], "model": "The clean cell has 273 atoms and is 11.0 × 11.0 Å in the plane. It repeats 14 Å of amorphous InGaZn₄O₇ and 11 Å of amorphous Al₂O₃, with no vacuum. The periodic stack has 14 Å of amorphous InGaZn₄O₇ and 11 Å of amorphous Al₂O₃, with two abrupt interfaces and no hydrogen. Both glasses were melted and quenched together, with walls to keep their cations from mixing, on the learned potential NEP89, and then annealed on the learned potential PET-MAD, while a restraint kept the layers from polarising along the normal. This one was chosen from 10 that r²SCAN relaxed, by their energies, gaps, built-in fields and odd coordinations. r²SCAN aged it by keeping whichever of 490 local disturbances lowered it, and relaxed its atoms and its period at a fixed area. The disorder of so small a cell leaves a built-in field of about 0.6 V/nm in the amorphous Al₂O₃, in r²SCAN. It is one model of many possible local structures.", "method": "XPS binding energies by ΔSCF in VASP 6.6.1, with plane waves to 420 eV and PAW potentials, in the screened hybrid HSE06, the meta-GGA r²SCAN and the GGA PBEsol, each self-consistent. A binding energy is the total energy with one core electron taken from one atom, less the ground state's, with the atoms held. The valence electrons relax about the hole. The hole is spherical and has no spin, and the other core electrons are frozen, so there are no multiplets, spin–orbit splittings, satellites or widths. The structures were relaxed beforehand in our DFT code's HSE06. The runs have the one k-point (¼, ¼, ¼). The electron leaves the cell, and the hole's periodic images are removed by this study's own solution of Komsa and Pasquarello's model, with the layers' calculated optical permittivities. That leaves a lone hole at its nearest interface, with the thick layer on each side going on for ever, and with any layer of under 8.5 Å between them as it is. No layer has free carriers. The defect has the lowest form that a search found near its site, from starts that were built by rule or proposed by learned potentials. It's named as it was built, and its bonds show what it became. Only a few of the added and near atoms have a hole. Most near ones were picked for a bond to an added atom or for the largest change of their potential in our DFT code, so they aren't typical. Each charge has the spin that a search for lower electronic states found in our DFT code, and keeps it with the hole. Of the charges that stayed at the defect, those given are up to three that HSE06 has lowest as the Fermi level crosses the upper half of the gap of amorphous InGaZn₄O₇, with the one at its top, and the neutral one of a bare O vacancy. None under −4 was tried, and those over +4 only for some impurities and added protons. The defect's own images are removed by that model too, with static permittivities, and its cell is lined up with the clean stack at the far atoms. The PAW files are Al_GW, Ga_d, H, In_d, O and Zn. VASP's warning from BRMIX comes once, as a charged cell's run starts from neutral atoms' densities, and is harmless there. Where mixing didn't settle, a run went on by direct minimisation, and any error from FEXCP is that first try's.", "known_errors": "Against measurements, this study's HSE06 values (r²SCAN's at metals) were off on average by 0.32 eV (28.4%) in 55 shifts of atoms at interfaces or defects (with the right sign in 50 of the 51 of 0.3 eV or more), 0.33 eV (12.1%) in 16 shifts between layers (with the right sign in 16 of the 16 of 0.3 eV or more) and 0.42 eV (42% of a typical shift of 1 eV) in 38 lines counted from another element's or from a metal's Fermi level. Our marks are 25% with nine right signs in ten for each of the first two groups, and 0.5 eV for the third. By those, the first misses. Without GeO₂'s values, whose miss led us to change Ge's PAW file, the first group was 0.29 eV (26.6%) off, and the first misses. 49 more measured values have no calculated one. A measured peak's assignment to a bonding is itself often inferred, and some were measured on another shell, as Ga's and Ge's 3d. Of the shifts in the first two groups, O's 12 were 0.50 eV (32.1%) off. As a test of the frozen core, HSE06's shifts between gas molecules were set against all-electron ΔSCF in PySCF: O 1s was, on average over 15 shifts, 0.02 eV (1%) off; Zn 2p was, on average over 2 shifts, 0.07 eV (5%) too small; Al 2p was, on average over 2 shifts, 0.15 eV (12%) off. In r²SCAN, a cell of twice the area moved six shifts in three clean stacks by up to 0.04 eV (4% of a shift of 1 eV), and a 4 × 4 mesh of k-points by up to 0.01. A shift between two layers includes this model's interface dipole. Its error can only be judged from the band offsets, which have the functional's own error too. Over this study's defects the size checks average 0.02, 0.03 and 0.07 eV at charges 0, ±1 and ±2 (about 9, 3 and 6% of the initial-state changes), though far-reaching forms have none. At ±3 and ±4, where few have one, the correction for the defect's images averages 0.4 eV (25%). No higher charge has one, so those are the least sure. ", "notes": ["With the defect in charge +4, the passivant has left the vacancy's neighbours, and bonds only to O228 and O77; 15 bonds beyond the defect's own atoms have formed or broken, so the changes include a rearrangement of the stack.", "With the defect in charge +2, 11 bonds beyond the defect's own atoms have formed or broken, so the changes include a rearrangement of the stack.", "No value is given where the far atoms' levels don't move as a lone hole would move them, so that its images can't be removed. That is so in PBEsol for Zn52 in charge +4."], "conventions": "A shift is positive where the binding energy is higher, and counts from a layer's mean line in the clean stack: O 1s and Zn 2p from that of the amorphous InGaZn₄O₇ and O 1s and Al 2p from that of the amorphous Al₂O₃. A mean line is that of the layer's regular inner atoms, with their mean initial state and the mean screening of up to three of them. A shift's initial-state part is that of the core's Kohn–Sham level in the ground state, and its final-state part is the rest, which comes from how the hole is screened. Where both layers have an element, each atom's shift counts from the layer in which it lies. No shift between the two layers is given, since this model's interface dipole is probably far from a real stack's. Each binding energy is calculated as a difference from the same line in a gas, and put on an absolute scale by the measured O 1s at 539.9 eV in H₂O (as given in Huang, J. Chem. Theory Comput., 20, 7990, 2024), Zn 2p₃/₂ at 1029.1 eV in Zn (as given in J. Chem. Phys., 68, 696, 1978) and Al 2p at 79.33 eV in Al(C₅H₇O₂)₃ (as given in Schaaf, Lawrence Berkeley Laboratory preprint LBL-4176, 1975, on an old scale that is probably about 0.2 eV low). A shift uses no measured value. The valence edge of amorphous InGaZn₄O₇ is its bulk's, at the layer's middle in the clean stack, in each functional's own bands, and a crystal's includes spin–orbit coupling. Its distance from this cell's last filled level is our DFT code's, with r²SCAN's for PBEsol. A measurement from the Fermi level is higher by that level's height over the edge. An IAO charge is an atom's charge in our DFT code's intrinsic atomic orbitals, in HSE06, without the hole. Atoms keep their numbers in the clean stack. A depth counts from the plane that divides two layers, which an interface's own atoms can lie on either side of. Interface 1 is amorphous InGaZn₄O₇ under amorphous Al₂O₃. Interface 2 is amorphous InGaZn₄O₇ over amorphous Al₂O₃. Added atoms follow the last. A change is an atom's binding energy with the defect, less its own in the clean stack. Places in Å count from the defect's centre, with z across the layers. In the model of the images the defect is three Gaussian charges of either sign, at that centre and 4 Å above and below it, which add up to its own and are fitted to the far atoms' levels.", "mean_lines_of_the_clean_stack": [{"line": "Zn 2p", "layer": "amorphous InGaZn₄O₇", "inner_atoms": 23, "of_which_a_hole_counts_in_the_mean": 3, "shift_eV": "the zero", "Zn 2p₃/₂ binding energy from the valence edge of amorphous InGaZn₄O₇, eV": {"HSE06": 1019.21, "r²SCAN": 1019.88, "PBEsol": 1019.96}, "standard_deviation_of_their_initial_state_shifts_in_PBEsol_eV": 0.23, "slope_of_the_layer's_initial_state_shifts_along_z_in_PBEsol_eV_per_nm": -0.35, "part of the line that is screening by the other layers, in the continuum model, eV": 0.03}, {"line": "O 1s", "layer": "amorphous InGaZn₄O₇", "inner_atoms": 42, "of_which_a_hole_counts_in_the_mean": 3, "shift_eV": "the zero", "O 1s binding energy from the valence edge of amorphous InGaZn₄O₇, eV": {"HSE06": 527.95, "r²SCAN": 528.76, "PBEsol": 529.07}, "standard_deviation_of_their_initial_state_shifts_in_PBEsol_eV": 0.35, "slope_of_the_layer's_initial_state_shifts_along_z_in_PBEsol_eV_per_nm": -0.35, "part of the line that is screening by the other layers, in the continuum model, eV": 0.03}, {"line": "Al 2p", "layer": "amorphous Al₂O₃", "inner_atoms": 26, "of_which_a_hole_counts_in_the_mean": 3, "shift_eV": "the zero", "Al 2p binding energy on a scale that puts the mean O 1s line of the amorphous Al₂O₃ at 531 eV, eV": {"HSE06": 74.61, "r²SCAN": 74.56, "PBEsol": 74.47}, "standard_deviation_of_their_initial_state_shifts_in_PBEsol_eV": 0.28, "slope_of_the_layer's_initial_state_shifts_along_z_in_PBEsol_eV_per_nm": 0.39, "part of the line that is screening by the other layers, in the continuum model, eV": -0.05}, {"line": "O 1s", "layer": "amorphous Al₂O₃", "inner_atoms": 34, "of_which_a_hole_counts_in_the_mean": 3, "shift_eV": "the zero", "standard_deviation_of_their_initial_state_shifts_in_PBEsol_eV": 0.35, "slope_of_the_layer's_initial_state_shifts_along_z_in_PBEsol_eV_per_nm": 0.39, "part of the line that is screening by the other layers, in the continuum model, eV": -0.05}], "the_same_atoms_in_the_clean_stack": [{"atom": "O228", "place": "1.9 Å into the amorphous Al₂O₃ from interface 1", "bonds_angstrom": {"Al168": 1.799, "Al149": 1.813, "Al144": 1.868}, "bond_angles_degrees": [84, 107, 127], "iao_charge": -0.92, "O 1s shift, eV": {"HSE06": -1.09, "r²SCAN": -1.11, "PBEsol": -1.04}, "parts_of_PBEsol's_shift_eV": {"initial_state": -1.02, "final_state": -0.02}}, {"atom": "O216", "place": "3.8 Å into the amorphous Al₂O₃ from interface 1", "bonds_angstrom": {"Al176": 1.737, "Al144": 1.811, "Al149": 1.892}, "bond_angles_degrees": [84, 128, 144], "iao_charge": -0.92, "O 1s shift, eV": {"HSE06": -0.94, "r²SCAN": -0.92, "PBEsol": -0.88}, "parts_of_PBEsol's_shift_eV": {"initial_state": -0.96, "final_state": 0.08}}, {"atom": "Zn52", "place": "1.3 Å into the amorphous InGaZn₄O₇ from interface 1", "bonds_angstrom": {"O123": 1.932, "O118": 1.979, "O259": 2.004, "O215": 2.008}, "iao_charge": 1.5, "Zn 2p shift, eV": {"HSE06": 0.24, "r²SCAN": 0.25, "PBEsol": 0.28}, "parts_of_PBEsol's_shift_eV": {"initial_state": 0.17, "final_state": 0.11}}, {"atom": "Al168", "place": "2.0 Å into the amorphous Al₂O₃ from interface 1", "bonds_angstrom": {"O228": 1.799, "O70": 1.85, "O252": 1.865, "O215": 1.88, "O222": 2.016}, "iao_charge": 1.29, "Al 2p shift, eV": {"HSE06": 0.01, "r²SCAN": -0.03, "PBEsol": -0.02}, "parts_of_PBEsol's_shift_eV": {"initial_state": 0.08, "final_state": -0.1}}], "with_the_defect": [{"charge": "+4", "net_spin_moment_mu_B": 0, "Fermi levels at which our DFT code's HSE06 has it lowest of the charges that stayed at the defect, in eV over the valence edge of amorphous InGaZn₄O₇ where that layer comes nearest, in a gap of 2.47 eV": [0.0, 1.43], "place": "0.1 Å into the amorphous InGaZn₄O₇ from interface 1", "new_bonds_angstrom": {"Ga4–O114": 1.97, "Ga4–O222": 2.07, "Zn34–O143": 2.13, "Zn38–O77": 2.22, "Zn46–O76": 2.23, "O77–H275": 0.98, "O87–Al192": 2.07, "O118–Al168": 1.97, "O142–Al166": 1.94, "Al161–O218": 1.96, "Al188–O211": 2.15, "O228–H274": 0.97}, "broken_bonds_angstrom": {"Ga3–O77": 3.0, "In22–O96": 2.78, "Zn38–O269": 3.1, "Zn45–O118": 3.3, "Zn56–O121": 2.76, "Zn63–O142": 3.7, "Al144–O222": 3.34, "Al147–O218": 2.61, "Al176–O229": 2.58}, "atoms_with_a_hole": [{"atom": "O228", "which": "bonded to the added H", "place": "1.7 Å into the amorphous Al₂O₃ from interface 1", "bonds_angstrom": {"H274": 0.97, "Al168": 1.977, "Al149": 2.085, "Al144": 2.096}, "iao_charge": -0.72, "O 1s shift, eV": {"HSE06": 3.01, "r²SCAN": 2.93, "PBEsol": 2.76}, "parts_of_PBEsol's_shift_eV": {"initial_state": 2.67, "final_state": 0.09}, "change_eV": {"HSE06": 4.1, "r²SCAN": 4.04, "PBEsol": 3.79}, "parts_of_PBEsol's_change_eV": {"initial_state": 3.7, "final_state": 0.09}}, {"atom": "O216", "which": "4.7 Å from the defect's centre", "place": "3.6 Å into the amorphous Al₂O₃ from interface 1", "bonds_angstrom": {"Al144": 1.766, "Al176": 1.783, "Al149": 1.943}, "bond_angles_degrees": [89, 125, 132], "iao_charge": -0.89, "O 1s shift, eV": {"HSE06": 0.95, "r²SCAN": 0.93, "PBEsol": 0.88}, "parts_of_PBEsol's_shift_eV": {"initial_state": 0.93, "final_state": -0.05}, "change_eV": {"HSE06": 1.89, "r²SCAN": 1.85, "PBEsol": 1.77}, "parts_of_PBEsol's_change_eV": {"initial_state": 1.89, "final_state": -0.12}}, {"atom": "Zn52", "which": "1.8 Å from the defect's centre", "place": "1.6 Å into the amorphous InGaZn₄O₇ from interface 1", "bonds_angstrom": {"O123": 1.836, "O118": 1.925, "O259": 1.947}, "bond_angles_degrees": [112, 113, 133], "iao_charge": 1.46, "Zn 2p shift, eV": {"HSE06": 2.35, "r²SCAN": 2.23}, "change_eV": {"HSE06": 2.11, "r²SCAN": 1.98}}, {"atom": "Al168", "which": "2.0 Å from the defect's centre", "place": "1.8 Å into the amorphous Al₂O₃ from interface 1", "bonds_angstrom": {"O252": 1.793, "O70": 1.8, "O118": 1.974, "O228": 1.977, "O222": 2.066}, "iao_charge": 1.3, "Al 2p shift, eV": {"HSE06": 2.12, "r²SCAN": 2.01, "PBEsol": 1.9}, "parts_of_PBEsol's_shift_eV": {"initial_state": 2.1, "final_state": -0.2}, "change_eV": {"HSE06": 2.11, "r²SCAN": 2.04, "PBEsol": 1.93}, "parts_of_PBEsol's_change_eV": {"initial_state": 2.02, "final_state": -0.09}}], "near_atoms_angstrom": {"O118": [1.15, 1.1, 0.19], "Zn52": [0.21, 0.96, -1.48], "O222": [-0.53, -1.27, 1.43], "Al168": [0.28, 0.58, 1.88], "Zn34": [-1.96, -1.14, -0.12], "O259": [0.59, -0.68, -2.44], "H275": [1.53, -1.58, -1.43], "O228": [-1.6, 1.19, 1.83], "H274": [-1.7, 1.84, 1.11], "Ga4": [0.72, -2.63, 0.49], "Zn38": [2.8, 0.17, -0.12], "O77": [2.04, -1.85, -0.64], "O248": [-0.63, -2.87, -0.86], "O70": [0.65, 2.31, 2.24], "Ga5": [-0.76, -2.02, -2.57], "O255": [-3.44, 0.1, 0.22], "Al144": [-3.45, 0.23, 2.05], "Ga3": [2.23, -0.52, -3.32], "O245": [-3.02, 3.09, -0.09], "O216": [-2.87, 0.32, 3.71], "Al149": [-2.45, 2.2, 3.45], "O101": [-4.24, 1.78, 1.94]}, "PBEsol's initial-state changes of the near atoms' lines, with no hole, eV": {"O118 1s": 2.19, "Zn52 2p": 2.15, "O222 1s": 2.47, "Al168 2p": 2.02, "Zn34 2p": 1.51, "O259 1s": 1.85, "O228 1s": 3.7, "Ga4 2p": 0.75, "Zn38 2p": 1.57, "O77 1s": 1.96, "O248 1s": 0.9, "O70 1s": 0.79, "Ga5 2p": 1.21, "O255 1s": 1.2, "Al144 2p": 1.31, "Ga3 2p": 1.48, "O245 1s": 1.1, "Al149 2p": 1.45, "O101 1s": 0.82}}, {"charge": "+2", "net_spin_moment_mu_B": 0, "Fermi levels at which our DFT code's HSE06 has it lowest of the charges that stayed at the defect, in eV over the valence edge of amorphous InGaZn₄O₇ where that layer comes nearest, in a gap of 2.47 eV": [1.43, 2.47], "place": "1.4 Å into the amorphous Al₂O₃ from interface 1", "new_bonds_angstrom": {"Ga4–O114": 2.05, "Ga4–O222": 1.94, "In14–O249": 2.46, "Zn34–O143": 2.06, "Zn34–H275": 1.66, "Zn38–O77": 2.09, "Zn52–H275": 1.69, "Al176–O236": 1.94, "O216–H274": 0.96}, "broken_bonds_angstrom": {"Ga3–O77": 2.78, "Zn24–O255": 2.44, "Zn34–O222": 2.75, "Zn38–O269": 3.46, "Zn63–O142": 2.67, "O101–Al146": 2.9, "Al144–O216": 2.66, "Al144–O222": 3.5, "Al149–O257": 2.89}, "atoms_with_a_hole": [{"atom": "O228", "which": "1.4 Å from the defect's centre", "place": "2.3 Å into the amorphous Al₂O₃ from interface 1", "bonds_angstrom": {"Al144": 1.731, "Al168": 1.775, "Al149": 2.006}, "bond_angles_degrees": [86, 125, 148], "iao_charge": -0.91, "O 1s shift, eV": {"HSE06": 0.77, "r²SCAN": 0.72, "PBEsol": 0.71}, "parts_of_PBEsol's_shift_eV": {"initial_state": 0.82, "final_state": -0.11}, "change_eV": {"HSE06": 1.87, "r²SCAN": 1.84, "PBEsol": 1.74}, "parts_of_PBEsol's_change_eV": {"initial_state": 1.84, "final_state": -0.1}}, {"atom": "O216", "which": "bonded to the added H", "place": "4.3 Å into the amorphous Al₂O₃ from interface 1", "bonds_angstrom": {"H274": 0.957, "Al176": 1.787, "Al149": 1.81}, "bond_angles_degrees": [108, 109, 131], "iao_charge": -0.76, "O 1s shift, eV": {"HSE06": 2.0, "r²SCAN": 1.98, "PBEsol": 1.85}, "parts_of_PBEsol's_shift_eV": {"initial_state": 1.28, "final_state": 0.57}, "change_eV": {"HSE06": 2.94, "r²SCAN": 2.9, "PBEsol": 2.73}, "parts_of_PBEsol's_change_eV": {"initial_state": 2.24, "final_state": 0.49}}, {"atom": "Zn52", "which": "bonded to the added H", "place": "1.4 Å into the amorphous InGaZn₄O₇ from interface 1", "bonds_angstrom": {"H275": 1.687, "O123": 1.92, "O259": 1.977, "O118": 1.978}, "iao_charge": 1.46, "Zn 2p shift, eV": {"HSE06": 0.87, "r²SCAN": 0.88, "PBEsol": 0.89}, "parts_of_PBEsol's_shift_eV": {"initial_state": 1.11, "final_state": -0.22}, "change_eV": {"HSE06": 0.63, "r²SCAN": 0.63, "PBEsol": 0.62}, "parts_of_PBEsol's_change_eV": {"initial_state": 0.94, "final_state": -0.32}}, {"atom": "Al168", "which": "1.3 Å from the defect's centre", "place": "2.1 Å into the amorphous Al₂O₃ from interface 1", "bonds_angstrom": {"O228": 1.775, "O70": 1.794, "O252": 1.817, "O222": 1.891}, "iao_charge": 1.31, "Al 2p shift, eV": {"HSE06": 1.32, "r²SCAN": 1.22, "PBEsol": 1.17}, "parts_of_PBEsol's_shift_eV": {"initial_state": 1.28, "final_state": -0.11}, "change_eV": {"HSE06": 1.31, "r²SCAN": 1.25, "PBEsol": 1.19}, "parts_of_PBEsol's_change_eV": {"initial_state": 1.2, "final_state": -0.01}}], "near_atoms_angstrom": {"Al168": [0.95, 0.44, 0.72], "O228": [-0.79, 0.66, 0.93], "O222": [0.63, -1.34, 0.16], "H275": [0.34, 0.37, -1.51], "Zn34": [-0.98, -0.56, -1.93], "Al144": [-2.38, 0.44, 0.29], "Al162": [0.01, -2.35, 1.55], "H274": [-1.43, -0.31, 2.64], "Ga4": [1.85, -2.27, -1.03], "Zn52": [1.09, 1.19, -2.77], "Al149": [-1.64, 1.95, 2.22], "O248": [0.47, -2.52, -2.4], "O216": [-2.07, 0.34, 2.92], "O118": [2.61, 1.97, -1.78], "O220": [-1.62, -2.42, 2.37], "O77": [3.13, -1.42, -2.1], "Zn38": [3.81, 0.5, -1.66], "Al179": [-3.39, -2.04, 2.08], "O199": [-1.02, -1.16, 4.8], "Al176": [-2.61, -0.12, 4.57], "O256": [-3.92, -1.33, 3.61]}, "PBEsol's initial-state changes of the near atoms' lines, with no hole, eV": {"Al168 2p": 1.2, "O228 1s": 1.84, "O222 1s": 1.02, "Zn34 2p": 1.23, "Al144 2p": 0.89, "Al162 2p": 1.11, "Ga4 2p": 0.12, "Zn52 2p": 0.94, "Al149 2p": 0.99, "O248 1s": 0.08, "O216 1s": 2.24, "O118 1s": 0.73, "O220 1s": 1.01, "O77 1s": 0.38, "Zn38 2p": 0.6, "Al179 2p": 0.89, "O199 1s": 0.71, "Al176 2p": 0.69, "O256 1s": 0.41}}], "agreement_of_the_functionals_on_the_changes": {"margin": 0.1, "all methods": {"on_each_atom's_sign": {"agree": 8, "disagree": 0}, "on_each_pair's_order": {"agree": 26, "disagree": 0, "too_close_to_tell": 2}}, "r²SCAN against HSE06": {"on_each_atom's_sign": {"agree": 8, "disagree": 0}, "on_each_pair's_order": {"agree": 26, "disagree": 0, "too_close_to_tell": 2}, "mean_difference": -0.0537, "mean_absolute_difference_as_percent_of_the_mean_size": 2.5, "mean_absolute_difference_in_changes_between_atoms_as_percent_of_their_mean_size": 3.6}, "PBEsol against HSE06": {"on_each_atom's_sign": {"agree": 7, "disagree": 0}, "on_each_pair's_order": {"agree": 20, "disagree": 0, "too_close_to_tell": 1}, "mean_difference": -0.154, "mean_absolute_difference_as_percent_of_the_mean_size": 7.3, "mean_absolute_difference_in_changes_between_atoms_as_percent_of_their_mean_size": 8.2}}, "median minutes for one hole on 32 CPUs, with each functional starting from the last one's orbitals": {"PBEsol": 6.7, "r²SCAN": 5.9, "HSE06": 55.7}, "run_times": ["single points of the ground state in VASP, in PBEsol, then r²SCAN, then HSE06, 3 runs (273 to 274 atoms): 5,001 to 5,406 s each on 32 vCPUs (AMD EPYC).", "single points with a core hole in VASP, in PBEsol, then r²SCAN, then HSE06, 24 runs (273 to 274 atoms): 2,823 to 10,407 s each on 32 vCPUs (AMD EPYC, Intel Xeon)."]}